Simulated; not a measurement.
{"formula": "GeO2N", "space_group": "Pm", "property": "effective masses", "method": {"name": "r²SCAN+rVV10 without spin–orbit coupling or phonons, as the bare bands' conductivity masses, averaged over each edge's carriers at 300 K", "program": "The DFT code and BoltzTraP2 26.3.1", "known_error": "In our tests against HSE06 with spin–orbit coupling, r²SCAN's mean masses were 8% off for the electrons of 12 semiconductors and 13% off for the holes of nine, which were mostly too light."}, "notes": ["The layers lie in the ab plane.", "A carrier's mass is the harmonic mean over directions.", "The distance to the next band is the least at one k-point, among the states within 0.1 eV of the edge.", "Values are capped at 50 mₑ. A heavier mass is only rough, and the interpolation's noise can make it far too light.", "Coordinates of k are in the reciprocal axes of the conventional cell.", "The remaining notes are on the crystal's structure and ground state.", "The gap in r²SCAN+rVV10 is typically 20 to 30% too narrow, by our tests."], "values": {"electron_mass_mₑ": 0.73, "electron_masses_by_direction_mₑ": {"along b": 0.36, "along a": 0.76, "normal to the ab plane": "over 50"}, "electron_mass_within_layers_mₑ": 0.49, "electron_density_of_states_mass_mₑ": 1.6, "effective_density_of_conduction_states_at_300_K_per_cm3": 5.2e+19, "conduction_bottom_at": "Γ", "distance_to_the_next_conduction_band_eV": 1.39, "hole_mass_mₑ": 2.9, "hole_masses_by_direction_mₑ": {"along b": 1.2, "along a": 5.4, "normal to the ab plane": "over 50"}, "hole_mass_within_layers_mₑ": 1.9, "hole_density_of_states_mass_mₑ": 5.6, "effective_density_of_valence_states_at_300_K_per_cm3": 3.3e+20, "valence_top_at": "zone-boundary point k = (0, 0, 0.5)", "distance_to_the_next_valence_band_eV": 0.22}, "structure": {"cell": {"a": 4.896, "b": 2.972, "c": 8.047, "beta": 104.69}, "sites": [["Ge", "1a", 0, 0, 0], ["Ge", "1a", 0.3954, 0, 0.748], ["O", "1a", 0.0652, 0, 0.7953], ["O", "1a", 0.6303, 0, 0.9533], ["O", "1b", 0.1224, 0.5, 0.1113], ["O", "1b", 0.4326, 0.5, 0.6385], ["N", "1a", 0.6485, 0, 0.3488], ["N", "1a", 0.8746, 0, 0.4114]], "relaxed_in": "r²SCAN+rVV10", "starting_structure": "a calculated one from the Alexandria database"}, "ground_state": {"method": "r²SCAN+rVV10", "program": "dft", "energy_above_hull_meV_per_atom": 147, "magnetic_order": "none"}, "notes_on_the_results": {"notes": ["Electrons, whose edge lies at Γ: 0.36 mₑ along b, 0.76 along a and 51 normal to the ab plane, with a harmonic mean of 0.73. Within the layers the mass runs from 0.36 mₑ along b to 0.76 along a, with a harmonic mean of 0.49. Their density-of-states mass, with all bands and valleys, is 1.63 mₑ. At the edge's own wavevector, the next band lies 1.75 eV higher. Among the states within 0.1 eV of the edge, that vertical distance falls to about 1.39 eV.", "The valence band comes within 0.02 eV of its top at Γ too.", "Holes, whose edge lies at the zone-boundary point k = (0, 0, 0.5): 1.18 mₑ along b, 5.43 along a and 44000 normal to the ab plane, with a harmonic mean of 2.91. Within the layers the mass runs from 1.18 mₑ along b to 5.43 along a, with a harmonic mean of 1.94. Their band comes within 0.02 eV of that edge at Γ, where the gap counts as direct. Their density-of-states mass, with all bands and valleys, is 5.58 mₑ. At the edge's own wavevector, the next band lies 0.36 eV lower. Among the states within 0.1 eV of the edge, that vertical distance falls to about 0.22 eV."]}, "run_times": {"this_property": ["r²SCAN+rVV10 single point with band energies, 2 runs (8 atoms, 80 k-points): 7 s (bands at 1 k-point) and 16 s (bands at 131 k-points) on 4 vCPUs (AMD EPYC).", "r²SCAN+rVV10 single point with band energies, 4 runs (8 atoms, 80 k-points): from 6 s (bands at 214 k-points) to 8 s (bands at 320 k-points) on 16 vCPUs (AMD EPYC), summing to 28 s.", "BoltzTraP2, band interpolation and Boltzmann transport (8 atoms, 3 bands, 576 irreducible k-points): 12 s on 4 vCPUs (Intel Xeon).", "Together these used 9.8 vCPU-minutes."]}}